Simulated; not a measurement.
{"formula": "CaCuSi", "space_group": "P6_3/mmc", "property": "orbital make-up of the electronic states", "method": {"name": "r²SCAN, with Löwdin's projections of the states", "program": "our DFT code", "known_error": "In our tests on 61 crystals, our DFT code and VASP agreed within 0.05 eV on a centre and 1 point on a share nine times in ten, but another choice of orbitals often changes a share by 10 to 60% of itself, and typically moves a centre by 0.1 eV, or by 0.3 for an early metal's d and 0.7 for a metal's p."}, "notes": ["Our DFT code projects the states on free atoms' orbitals, made orthogonal by Löwdin's method, and our own script averages over energy, so counts and shares are approximate.", "A shell's centre is the mean energy of the middle 80% of its filled states, over all its element's atoms, and its marks are the means around their 10% and 90% points. Its count includes its share of the bonds, so a formally empty shell has one too.", "Energies are from the Fermi level, and states are counted down to −12 eV, or −17 for Si 3p. A shell may have gaps between its marks, so its centre is a mean and needn't be a level. Weight in a distant band can pull a mark far out, and the centre too.", "Densities of states are of both spins, and are converged to about 5%, except beside narrow peaks and in dips. Those at the Fermi level are averaged over about 0.1 eV, so beside a steep edge they take in its tail.", "The rest of the states lies in shells that aren't named, such as most elements' outer s, or in no orbital, as between the atoms. Most metals' empty p shells aren't projected on, so their neighbours' counts and shares take in part of that weight.", "The empty d shell of Ca is projected on for the shares, and not for the counts.", "The d shell of Ca is wide enough to take in part of the neighbours' states, so its weight at the Fermi level can be too high."], "caution": "The crystal's structure or ground state is in some doubt; see the notes after the results.", "values": {"filled_shells": {"Cu 3d": {"electrons_per_atom": 9.7, "centre_eV": -3.21, "lower_mark_eV": -3.9, "upper_mark_eV": -2.4}, "Si 3p": {"electrons_per_atom": 3.8, "centre_eV": -1.96, "lower_mark_eV": -4.3, "upper_mark_eV": -0.2}}, "states_at_the_fermi_level_per_eV_per_atom": 0.62, "mean_states_per_eV_per_atom_in_ranges_from_the_fermi_level": {"−1.5 to 0 eV": 0.63, "−0.3 to 0 eV": 0.83, "0 to 0.3 eV": 0.42, "0 to 1.5 eV": 0.32}, "shares_at_the_fermi_level_percent": {"Si 3p": 58, "Ca 3d": 22, "Cu 3d": 13, "the rest": 7}, "states_at_the_fermi_level_per_eV_per_atom_of_its_element": {"Ca 3d": 0.41, "Cu 3d": 0.24, "Si 3p": 1.08}}, "structure": {"cell": {"a": 4.018, "c": 8.618}, "sites": [["Ca", "2a", 0, 0, 0], ["Cu", "2c", "1/3", "2/3", 0.25], ["Si", "2d", "1/3", "2/3", 0.75]], "relaxed_in": "r²SCAN", "starting_structure": "a calculated one from the Alexandria database"}, "ground_state": {"method": "r²SCAN", "program": "our DFT code", "energy_above_hull_meV_per_atom": 12, "magnetic_order": "ferromagnetic", "kind_of_order_is_decided_in_this_method": false}, "notes_on_the_results": {"notes": ["Within 1.5 eV of the Fermi level the density of states, per eV and atom and averaged over about 0.1 eV, is highest (0.86) at −0.15 eV. It stays above half of that from −1.58 to +0.13 eV, which reaches beyond those 1.5 eV. Within 1.5 eV of the Fermi level it is lowest (0.17) at +0.75 eV.", "The remaining notes are on the crystal's structure and ground state.", "Another structure of this formula, one built by analogy with a form of CaCuSn, in space group Imm2, lies 10 meV per atom below the crystal.", "DFT often gives a metal weak moments that the real one lacks, so this one's may not be real."]}, "run_times": {"this_property": ["Our DFT code, r²SCAN single point with density of states, 2 runs (6 atoms, 400 k-points, 2,888-point k-mesh for the density of states, spin-polarised): 12 to 27 s each on 16 vCPUs.", "Of these, the runs added for the analysis of the shells (methods run: r²SCAN) used 3.2 vCPU-minutes.", "Of these, the runs added for the analysis of the Fermi level (methods run: r²SCAN) used 7.2 vCPU-minutes.", "A calculation may also rest on runs that weren't added for it."]}}